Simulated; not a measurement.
{"formula": "NiTiO3", "space_group": "R3c", "property": "surface energy and band edges", "of": {"face": "(0 1 -1 2)", "terminations": ["O, with Ni at 0.43 Å beneath it as cut", "O, with Ti at 0.31 Å beneath it as cut"]}, "method": {"name": "r²SCAN+U (U = 2.4 eV on Ni and 1.4 eV on Ti) on a slab", "program": "dft"}, "notes": ["The cut breaks 7.3 Ni–O (2.04 Å) and 7.3 Ti–O (1.86 Å) bonds per nm², for the two new faces together.", "The slab's two sides differ, so its energy and stress are their means, and any pair of numbers is in the order of the terminations.", "With a U, the d or f electrons at a face may have several states, and no other was sought.", "The slab is bare and stoichiometric. A learned potential (PET-OMat) chose its cut.", "The remaining notes are on the crystal's structure and ground state.", "In our tests on oxides of divalent Mn or Ni, the gap in r²SCAN with a U was mostly too narrow, by up to 1.8 eV.", "r²SCAN+U can choose the wrong magnetic order, or give one to a crystal that really has none."], "caution": "Some of these results are doubtful; see the notes after them.", "structure": {"cell": {"a": 5.035, "c": 13.815}, "sites": [["Ni", "6a", 0, 0, 0], ["Ti", "6a", 0, 0, 0.2076], ["O", "18b", 0.0374, 0.3465, 0.2683]], "relaxed_in": "r²SCAN+U (U = 2.4 eV on Ni and 1.4 eV on Ti)", "starting_structure": "a calculated one from the Alexandria database", "slab": {"atoms": 50, "thickness_A": 18.4, "surface_cell": {"a": 5.03, "b": 5.45, "gamma": 90.0}}}, "values": {"mean_surface_energy_J_per_m2": null, "ionisation_energy_eV": null, "electron_affinity_eV": null}, "ground_state": {"method": "r²SCAN+U", "program": "dft", "energy_above_hull_meV_per_atom": 10, "magnetic_order": "antiferromagnetic"}, "notes_on_the_results": {"notes": ["As cut, the slab has an electric field inside, from a polar cut or from charge that passes between its sides, and it wasn't relaxed. Another termination of this face needn't have one. Such a field tilts a slab's levels, and makes its energy depend on its thickness. So its figures are unreliable, and none is given as a value.", "The remaining notes are on the crystal's structure and ground state.", "The crystal lies 10 meV per atom above another structure of this formula, a measured one (COD 9007389) in space group R-3."], "on_the_method": {"known_error": "None applies, since it gives no value."}}, "run_times": {"this_property": ["The learned potential PET-OMat, first guess at the structure, which DFT may not use (10 atoms): 12 s on 4 vCPUs (AMD EPYC).", "The learned potential PET-OMat, screening and relaxations of candidate slabs, 5 runs (at most 96 atoms): from 76 s (1 face) to 5.9 min (13 faces) on 16 vCPUs, summing to 13 min.", "r²SCAN+U relaxation in a fixed cell, 4 runs (9 k-points, spin-polarised, cell with vacuum): from 67 s (50 atoms, 6 steps) to 3.1 min (70 atoms, 8 steps) on 16 vCPUs, summing to 7.3 min.", "r²SCAN+U single point, 20 runs (spin-polarised): from 8 s (20 atoms, 81 k-points) to 16 min (50 atoms, 110 k-points, cell with vacuum) on 16 vCPUs, summing to 63 min.", "r²SCAN+U single point, 4 runs (10 atoms, spin-polarised): from 15 s (96 k-points) to 37 s (120 k-points) on 4 vCPUs, summing to 98 s.", "r²SCAN+U single point (120 atoms, 49 k-points, spin-polarised, cell with vacuum): 24 min on 32 vCPUs (Intel Xeon).", "r²SCAN+U single point with band energies, 2 runs (70 atoms, 12 k-points, bands at 29 k-points, spin-polarised, cell with vacuum): 5.7 to 5.8 min each on 16 vCPUs (Intel Xeon).", "r²SCAN+U single point with band energies (10 atoms, 4×4×4 k-mesh, bands at 1 k-point, spin-polarised): 8 s on 4 vCPUs (Intel Xeon).", "HSE06 single point with band energies (10 atoms, 4×4×4 k-mesh, bands at 7 k-points, spin-polarised): 29 s on 16 vCPUs (AMD EPYC).", "HSE06 single point, 2 runs (50 atoms, 6 k-points, spin-polarised, cell with vacuum): 3.9 to 4.2 min each on 16 vCPUs.", "Together these used 40 vCPU-hours.", "These runs were for 7 cuts of its faces together."]}}